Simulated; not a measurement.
{"formula": "PbCd2O4", "space_group": "Pbam", "property": "refractive index and optical absorption", "method": {"name": "r²SCAN by independent particles, moved to HSE06's gap, without excitons, local fields, phonons or spin–orbit coupling", "program": "dft", "known_error": "In our tests on 54 crystals with direct gaps over 1.2 eV, it missed the refractive index measured below the gap by 3% on average, while Abbe numbers were about a quarter too high, and absorption near the edge was often only half the measured."}, "notes": ["The onsets share the error of HSE06's gap. In our tests on 31 oxides and halides of Zn, Cd, Ga, In, Ge, Sn or Sb, HSE06's gap was nearly always narrower than the measured one, by 0.55 eV on average.", "The remaining notes are on the crystal's structure and ground state.", "The gap of an oxide of Zn, Cd, In or tetravalent Sn in r²SCAN is often half the real one."], "caution": "Some of these results are doubtful; see the notes after them.", "values": {"refractive_index_at_long_wavelengths": 2.28, "electronic_permittivity": 5.22, "refractive_index_at_589_nm": 2.57, "refractive_index_at_589_nm_by_polarisation": {"along a": 2.5, "along b": 2.62, "along c": 2.62}, "birefringence_at_long_wavelengths": 0.037, "birefringence_at_589_nm": 0.121, "abbe_number": null, "onset_of_direct_absorption_at_1_per_μm_eV": 1.9, "onset_above_band_gap_eV": 0.74, "onset_of_direct_absorption_at_10_per_μm_eV": 2.65, "direct_absorption_at_589_nm_per_μm": 3.7, "efficiency_of_an_ideal_solar_cell_0.5_μm_thick_by_direct_absorption_percent": 14.1}, "structure": {"cell": {"a": 5.69, "b": 9.955, "c": 3.314}, "sites": [["Pb", "2a", 0, 0, 0], ["Cd", "4h", 0.0641, 0.3228, 0.5], ["O", "4g", 0.1395, 0.7988, 0], ["O", "4h", 0.2477, 0.038, 0.5]], "relaxed_in": "r²SCAN", "starting_structure": "a calculated one from the Materials Project"}, "ground_state": {"method": "r²SCAN", "program": "dft", "energy_above_hull_meV_per_atom": 0, "magnetic_order": "none"}, "notes_on_the_results": {"notes": ["Every transition is moved up by 0.86 eV, which makes the least direct gap 1.27 eV, as in HSE06. The band gap in HSE06 is 1.16 eV, and without phonons nothing is absorbed between the two.", "The transition across r²SCAN's least direct gap, at Γ, is forbidden or nearly so: its Kane energy 2|p|²/m is under 0.01 eV. The first transition at that point whose mean Kane energy is 1 eV or more lies 0.61 eV higher.", "Direct absorption that is under 1 per μm, but can still matter in a thick piece, begins at the least direct gap of 1.27 eV.", "Some polarisation reaches 1 per μm at 1.88 eV, and at 2.17 eV all of them do, a spread of 0.29 eV. By axis, it is first reached at 2.17 eV along a, 1.88 eV along b and 1.96 eV along c.", "Up to 8 eV, the mean ε₂, smoothed by 0.1 eV, has peaks of 2.7 at 4.3 eV and 4.5 at 6.9 eV.", "Light of 589 nm lies above the direct gap, so the index there is the real part of a complex one, which we haven't tested and which can change fast with the wavelength. The mean index doesn't rise from 656 nm to 486, where it is 2.55 and 2.50, so it has no Abbe number.", "Sunlight (AM1.5G) offers 42.0 mA/cm² above the band gap of 1.16 eV, of which a film 500 nm thick on a mirror, with no reflection at its front, absorbs 18.2 by direct transitions. With only the radiative loss of a perfect absorber with that gap, a film's efficiency would be 14.1%. That is as uncertain as the absorption near the edge.", "The shift exceeds the gap that it corrects, so the strength of the absorption near the edge is uncertain. If p, d or f levels of Pb form a band edge, spin–orbit coupling mixes them, which can brighten a weak or forbidden transition, though not one that parity forbids, and can shrink the spread between polarisations."]}, "run_times": {"this_property": ["HSE06 single point with band energies (14 atoms, 72 k-points, bands at 5 k-points): 31 s on 16 vCPUs (AMD EPYC).", "r²SCAN single point with independent-particle optics (14 atoms, 162 k-points, 120 bands, k·p interpolation between the k-points): 2.4 min on 4 vCPUs (Intel Xeon).", "r²SCAN single point with independent-particle optics (14 atoms, 162 k-points, 1 k-point for the optics, 17 empty bands): 44 s on 4 vCPUs (Intel Xeon).", "Together these used 21 vCPU-minutes."]}}